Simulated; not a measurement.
{"formula": "Hf2ZrSe", "space_group": "Cmcm", "property": "electric field gradients and quadrupole couplings", "method": {"name": "r²SCAN", "program": "dft", "known_error": "In our tests on 74 crystals, 83 quadrupole couplings of various elements lay typically 10% from the measured ones, and within 25% four times in five, though small ones can be far off."}, "notes": ["The gradients are for atoms at rest. Vzz is the tensor's principal value of largest size. A coupling is the size of eQVzz/h, for the isotope's tabulated quadrupole moment Q (Stone, IAEA, INDC(NDS)-0833, 2021).", "Spin–orbit coupling is left out, which can move the gradients at and beside Hf. In our tests it moved some heavy elements' by next to nothing, and Bi's in Bi₂Se₃ by over half."], "caution": "Some of these results are doubtful; see the notes after them.", "structure": {"cell": {"a": 3.649, "b": 10.263, "c": 8.649}, "sites": [["Hf", "8f", 0, 0.136, 0.0412], ["Zr", "4c", 0, 0.4428, 0.25], ["Se", "4c", 0, 0.7276, 0.25]], "relaxed_in": "r²SCAN", "starting_structure": "a calculated one from the Alexandria database"}, "values": {"sites": {"Hf": {"Vzz_1e21_V_per_m2": 7.02, "asymmetry": 0.88, "Vzz_axis": "at 45° to its shortest bond (to Se)", "isotope": "177Hf", "quadrupole_coupling_size_MHz": 572, "highest_NQR_line_MHz": 112}, "Zr": {"Vzz_1e21_V_per_m2": 10.7, "asymmetry": 0.18, "isotope": "91Zr", "quadrupole_coupling_size_MHz": 45.4, "highest_NQR_line_MHz": 13.5}, "Se": {"Vzz_1e21_V_per_m2": -3.94, "asymmetry": 0.64}}}, "ground_state": {"method": "r²SCAN", "program": "dft", "energy_above_hull_meV_per_atom": 80, "magnetic_order": "none"}, "notes_on_the_results": {"notes": ["At Zr and Se, a coarser mesh of k-points may change the gradient by up to a quarter, or by 0.04 × 10²¹ V/m² where it is small.", "Where the asymmetry is near 1, Vzz's sign and axis say little."]}, "run_times": {"this_property": ["r²SCAN single point with electric field gradients, 2 runs (8 atoms): 32 s (1,176 k-points) and 46 s (2,520 k-points) on 16 vCPUs (Intel Xeon)."]}}